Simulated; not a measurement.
{"material": "amorphous Ge₃₆Si₂₇Te₃₇", "family": "selector and phase-change alloys", "design": {"base": "Si", "second": "Ge", "second_percent": 36, "third": "Te", "third_percent": 37, "fourth": null, "fourth_percent": 0}, "nominal_atomic_percent": {"Ge": 36.0, "Si": 27.0, "Te": 37.0}, "method": "One cell of this glass, which learned potentials quenched from the melt and DFT then relaxed. One cell's values scatter about the glass's. The melts were cooled under a load, which was chosen to bring six trial glasses near their measured densities. So fast a quench leaves more disorder than a real glass has, and the composition may really crystallise or unmix. VASP then calculated the cells in r²SCAN+rVV10 at one k-point, without spin. A learned potential proposes how the ions follow a strain or a field, and directions in which it slides are pinned. That can leave one cell's modulus a fifth too high. The moduli are Voigt's averages, an upper bound. Neighbours are counted within 0.4 Å of the sum of their covalent radii but not across four-membered rings, and their means are over the atoms. The mean bond length averages each kind of bond's median. The formation energy is from the elements' crystals and molecules, with no correction. The electrons' responses are plain r²SCAN's. The spectrum is of independent electrons on a finer mesh, with the empty bands raised by HSE06's shift. Tauc's line is fitted where α is 100,000 to 400,000 per cm. The index is at 1550 nm, from that spectrum alone. The index leaves out the defects' absorption, below the Tauc gap or under 0.25 eV in r²SCAN. A nearly gapless cell's index can be a fifth from the others'.", "check_against_measurements": {"summary": "Against measurements on chalcogenide films and glasses, this method's mean error, and its root-mean-square error in a change, were: density 3% low and 4% (32 cases, and 1 with no value); Young's modulus 14% low and 20% (32 cases); index 7% high and 11% (18 cases); dielectric constant κ 4% high and 24% (8 cases, and 2 with no value); Tauc gap 22% low and 29% (27 cases). Over amorphous materials of all sorts, they were 1% high and 2% for 50 bond lengths, and 1% high and 13% for 53 coordination numbers. Between like materials the Tauc gap did no better than predicting no change. There were too few cases to judge dielectric constant κ. No formation energy or thermal conductivity was compared.", "properties": {"density": {"bar": "met", "least_change_taken_as_resolved": "10%"}, "Young's modulus": {"bar": "missed, with an error in a change of 20%, against a bar of 13% and 44% for predicting no change", "least_change_taken_as_resolved": "22%"}, "refractive index": {"bar": "missed, with an error in a change of 11%, against a bar of 3.5% and 22% for predicting no change", "least_change_taken_as_resolved": "13%"}, "mean bond length": {"bar": "missed, with an error in a change of 2.7% among films, against a bar of 2% and 22% for predicting no change", "least_change_taken_as_resolved": "4%"}, "mean coordination number": {"bar": "missed, with an error in a change of 13% (15% among films), against a bar of 10% and 69% for predicting no change", "least_change_taken_as_resolved": "17%"}}, "failed": {"Tauc gap, between like materials": "an error in a change of 29%, against a bar of 9% and 24% for predicting no change"}}, "atoms_in_the_cell": {"Ge": 36, "Si": 27, "Te": 37}, "density_g_per_cm3": 4.73, "youngs_modulus_gpa": 44.01, "mean_coordination": 3.26, "mean_bond_length_angstrom": 2.511, "formation_energy_ev_per_atom": 0.097, "static_dielectric_constant": 19.26, "refractive_index": 4.157, "tauc_gap_ev": 0.664, "bulk_modulus_gpa": 28.869, "shear_modulus_gpa": 17.661, "electronic_dielectric_constant": 14.144, "hse06_gap_between_levels_at_gamma_ev": 0.792, "failures": [], "structure_from_the_learned_potential": {"cubic_cell_side_angstrom": 14.162, "positions_angstrom": {"Ge": [[9.872, 3.243, 0.353], [12.351, 3.915, 5.905], [0.968, 1.146, 3.715], [13.962, 3.31, 12.883], [7.41, 5.101, 11.908], [3.731, 10.688, 1.832], [8.46, 10.892, 4.374], [13.799, 13.631, 4.976], [1.506, 8.031, 4.577], [1.365, 5.404, 7.842], [8.539, 13.262, 13.283], [11.422, 10.15, 13.01], [0.643, 4.467, 5.708], [5.756, 3.103, 11.574], [13.889, 5.236, 9.763], [12.399, 7.149, 6.498], [10.44, 5.506, 6.621], [6.041, 1.864, 13.818], [2.671, 13.662, 12.413], [6.87, 8.661, 10.124], [10.52, 11.188, 9.167], [0.163, 0.822, 7.015], [13.067, 13.797, 0.257], [1.679, 2.28, 5.748], [3.223, 3.003, 10.801], [7.271, 3.748, 8.226], [12.292, 13.562, 12.133], [1.583, 11.479, 12.883], [9.716, 4.043, 8.538], [5.434, 8.583, 5.092], [5.598, 12.376, 1.619], [2.673, 4.681, 0.285], [10.803, 2.689, 4.378], [11.55, 2.376, 2.095], [2.568, 0.91, 0.281], [12.329, 11.309, 11.053]], "Si": [[0.705, 4.816, 1.858], [13.961, 2.678, 2.258], [6.272, 9.604, 7.088], [7.846, 11.841, 2.247], [12.851, 10.042, 0.76], [1.884, 0.9, 10.632], [3.333, 4.043, 8.607], [10.886, 10.941, 4.329], [13.843, 9.632, 4.426], [11.346, 14.132, 1.901], [0.291, 1.59, 0.305], [4.033, 2.739, 0.739], [1.499, 5.737, 3.857], [0.865, 11.642, 4.417], [9.081, 13.698, 1.373], [2.583, 14.1, 2.435], [6.142, 13.601, 13.63], [1.868, 4.438, 12.2], [1.745, 11.968, 2.292], [12.079, 9.456, 2.887], [0.153, 11.829, 0.623], [9.171, 10.989, 13.127], [10.036, 0.116, 11.71], [13.186, 6.279, 1.1], [11.601, 13.228, 4.083], [3.792, 5.533, 3.387], [3.486, 9.448, 3.978]], "Te": [[13.55, 1.506, 10.959], [4.778, 9.853, 9.071], [3.004, 11.27, 5.712], [5.244, 6.033, 5.36], [4.396, 3.088, 3.201], [8.033, 7.966, 7.868], [1.539, 6.666, 11.178], [9.785, 0.401, 5.238], [5.002, 12.987, 11.494], [1.915, 7.909, 7.186], [12.35, 2.299, 7.904], [9.547, 5.936, 10.359], [1.44, 13.461, 8.705], [4.162, 6.671, 1.158], [8.253, 10.836, 10.756], [4.878, 14.022, 3.474], [9.938, 2.6, 11.933], [3.516, 9.848, 13.541], [8.149, 5.258, 0.314], [6.786, 2.863, 5.809], [6.675, 1.634, 9.63], [8.14, 9.72, 0.846], [11.428, 6.968, 2.858], [0.459, 8.259, 0.56], [12.103, 5.376, 13.151], [12.165, 10.008, 6.395], [6.107, 7.381, 12.246], [5.369, 5.495, 8.902], [7.902, 1.818, 1.679], [0.567, 10.313, 10.796], [3.929, 2.046, 7.091], [7.844, 8.378, 4.108], [8.866, 4.466, 4.561], [7.272, 11.855, 6.479], [12.242, 7.302, 9.156], [9.935, 13.82, 9.244], [10.36, 7.83, 12.997]]}}, "structure_relaxed_by_dft": {"cubic_cell_side_angstrom": 14.164, "positions_angstrom": {"Ge": [[9.85, 3.146, 0.36], [12.388, 3.981, 5.94], [0.995, 1.171, 3.685], [14.017, 3.371, 12.858], [7.46, 5.077, 11.96], [3.733, 10.707, 1.838], [8.451, 10.982, 4.455], [13.79, 13.65, 4.907], [1.492, 8.05, 4.59], [1.427, 5.395, 7.826], [8.528, 13.273, 13.296], [11.478, 10.262, 12.986], [0.695, 4.437, 5.692], [5.751, 3.104, 11.56], [13.978, 5.163, 9.732], [12.255, 6.919, 6.29], [10.269, 5.466, 6.73], [5.993, 1.871, 13.802], [2.668, 13.658, 12.397], [6.861, 8.587, 10.186], [10.499, 11.134, 9.179], [0.122, 0.799, 6.966], [13.065, 13.849, 0.192], [1.703, 2.238, 5.751], [3.221, 2.98, 10.815], [7.262, 3.654, 8.251], [12.327, 13.607, 12.05], [1.575, 11.491, 12.882], [9.674, 3.936, 8.641], [5.368, 8.573, 5.169], [5.624, 12.363, 1.629], [2.696, 4.74, 0.292], [10.814, 2.81, 4.366], [11.58, 2.399, 2.092], [2.584, 0.924, 0.25], [12.356, 11.369, 10.982]], "Si": [[0.705, 4.867, 1.84], [13.996, 2.717, 2.228], [6.195, 9.617, 7.165], [7.873, 11.858, 2.283], [12.847, 10.105, 0.765], [1.841, 0.887, 10.618], [3.353, 3.993, 8.61], [10.888, 10.978, 4.349], [13.827, 9.634, 4.43], [11.35, 14.147, 1.871], [0.306, 1.63, 0.255], [4.015, 2.775, 0.746], [1.515, 5.758, 3.849], [0.836, 11.647, 4.393], [9.079, 13.723, 1.4], [2.623, 14.122, 2.421], [6.12, 13.604, 13.636], [1.931, 4.47, 12.215], [1.764, 12.002, 2.292], [12.066, 9.493, 2.877], [0.17, 11.885, 0.627], [9.215, 10.997, 13.199], [10.038, 0.101, 11.692], [13.192, 6.32, 1.009], [11.595, 13.255, 4.04], [3.809, 5.52, 3.419], [3.468, 9.468, 3.988]], "Te": [[13.541, 1.638, 10.919], [4.745, 9.83, 9.196], [2.941, 11.28, 5.746], [5.3, 5.987, 5.382], [4.342, 3.061, 3.224], [8.017, 7.983, 7.86], [1.579, 6.685, 11.157], [9.77, 0.483, 5.167], [5.004, 12.972, 11.495], [2.035, 7.896, 7.181], [12.233, 2.188, 7.797], [9.475, 5.982, 10.325], [1.269, 13.413, 8.728], [4.211, 6.681, 1.209], [8.222, 10.792, 10.844], [4.897, 13.976, 3.528], [9.991, 2.61, 11.896], [3.516, 9.855, 13.55], [8.327, 5.283, 0.34], [6.82, 2.798, 5.811], [6.62, 1.534, 9.642], [8.333, 9.698, 0.999], [11.424, 6.973, 2.77], [0.469, 8.33, 0.579], [12.219, 5.436, 13.0], [12.163, 10.017, 6.401], [6.064, 7.31, 12.317], [5.4, 5.421, 8.97], [7.869, 1.829, 1.69], [0.593, 10.322, 10.779], [3.897, 1.927, 7.159], [7.853, 8.442, 4.278], [8.771, 4.488, 4.55], [7.192, 11.897, 6.551], [12.246, 7.099, 9.029], [9.837, 13.759, 9.238], [10.45, 7.925, 12.862]]}}, "run_times": ["melt and quench on a learned NEP in LAMMPS, and an anneal on PET-MAD-S 1.6, 6 runs (100 atoms): 753 to 787 s each on 4 vCPUs (Intel Xeon).", "r²SCAN+rVV10 relaxation in VASP, 6 runs (100 atoms): 303 to 663 s each on 16 vCPUs (AMD EPYC, Intel Xeon).", "r²SCAN response to a field in VASP, 4 runs (100 atoms): 1,631 to 3,045 s each on 16 vCPUs (AMD EPYC, Intel Xeon).", "r²SCAN+rVV10 force constants in VASP, 4 runs (100 atoms): 359 to 498 s each on 16 vCPUs (Intel Xeon).", "r²SCAN+rVV10 elastic constants in VASP, 5 runs (100 atoms): 701 to 1,197 s each on 16 vCPUs (AMD EPYC, Intel Xeon).", "HSE06 levels in VASP, 4 runs (100 atoms): 125 to 188 s each on 16 vCPUs (AMD EPYC, Intel Xeon).", "r²SCAN optical spectrum in VASP, 4 runs (100 atoms): 397 to 578 s each on 16 vCPUs (AMD EPYC, Intel Xeon).", "r²SCAN+rVV10 elastic constants in VASP, with no result: 307 s on 16 vCPUs (Intel Xeon)."]}